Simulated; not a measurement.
{"formula": "CaScIn", "space_group": "Pnma", "property": "orbital make-up of the electronic states", "method": {"name": "r²SCAN, with Löwdin's projections of the states", "program": "our DFT code", "known_error": "In our tests on 61 crystals, our DFT code and VASP agreed within 0.05 eV on a centre and 1 point on a share nine times in ten, but another choice of orbitals often changes a share by 10 to 60% of itself, and typically moves a centre by 0.1 eV, or by 0.3 for an early metal's d and 0.7 for a metal's p."}, "notes": ["Our DFT code projects the states on free atoms' orbitals, made orthogonal by Löwdin's method, and our own script averages over energy, so counts and shares are approximate.", "A shell's centre is the mean energy of the middle 80% of its filled states, over all its element's atoms, and its marks are the means around their 10% and 90% points. Its count includes its share of the bonds, so a formally empty shell has one too.", "Energies are from the Fermi level, and states are counted down to −17 eV. A shell may have gaps between its marks, so its centre is a mean and needn't be a level. Weight in a distant band can pull a mark far out, and the centre too.", "Densities of states are of both spins, and are converged to about 5%, except beside narrow peaks and in dips. Those at the Fermi level are averaged over about 0.1 eV, so beside a steep edge they take in its tail.", "The rest of the states lies in shells that aren't named, such as most elements' outer s, or in no orbital, as between the atoms. Most metals' empty p shells aren't projected on, so their neighbours' counts and shares take in part of that weight.", "The empty d shell of Ca is projected on for the shares, and not for the counts.", "The d shells of Ca and Sc are wide enough to take in part of the neighbours' states, so their weight in the filled states and at the Fermi level can be too high.", "These states are calculated without spin–orbit coupling, which would split In 5p."], "caution": "The crystal's structure or ground state is in some doubt; see the notes after the results.", "values": {"filled_shells": {"Sc 3d": {"electrons_per_atom": 1.7, "centre_eV": -1.2, "lower_mark_eV": -3.8, "upper_mark_eV": -0.4}, "In 5s": {"electrons_per_atom": 1.4, "centre_eV": -5.64, "lower_mark_eV": -6.4, "upper_mark_eV": -3.9}, "In 5p": {"electrons_per_atom": 3.4, "centre_eV": -1.42, "lower_mark_eV": -2.8, "upper_mark_eV": -0.5}}, "states_at_the_fermi_level_per_eV_per_atom": 0.025, "mean_states_per_eV_per_atom_in_ranges_from_the_fermi_level": {"−1.5 to 0 eV": 0.8, "−0.3 to 0 eV": 0.13, "0 to 0.3 eV": 0.14, "0 to 1.5 eV": 1.36}, "shares_at_the_fermi_level_percent": {"Sc 3d": 49, "In 5p": 28, "Ca 3d": 16, "the rest": 7}, "states_at_the_fermi_level_per_eV_per_atom_of_its_element": {"Ca 3d": 0.012, "Sc 3d": 0.036, "In 5s": 0.0, "In 5p": 0.02}}, "structure": {"cell": {"a": 7.728, "b": 4.977, "c": 8.757}, "sites": [["Ca", "4c", 0.0126, 0.25, 0.1952], ["Sc", "4c", 0.1611, 0.25, 0.5755], ["In", "4c", 0.2752, 0.25, 0.902]], "relaxed_in": "r²SCAN", "starting_structure": "a calculated one from the Alexandria database"}, "ground_state": {"method": "r²SCAN", "program": "our DFT code", "energy_above_hull_meV_per_atom": 49, "magnetic_order": "none"}, "notes_on_the_results": {"notes": ["Within 1.5 eV of the Fermi level the density of states, per eV and atom and averaged over about 0.1 eV, is highest (2.52) at +1.45 eV. Within 1.5 eV of the Fermi level it is lowest (0.019) at +0.05 eV.", "The remaining notes are on the crystal's structure and ground state.", "The ground state's bands, in r²SCAN, touch or overlap only slightly, and that functional can close a real gap."]}, "run_times": {"this_property": ["Our DFT code, r²SCAN single point with density of states, 2 runs (12 atoms, 96 k-points, 936-point k-mesh for the density of states): 29 to 47 s each on 16 vCPUs.", "Of these, the runs added for the analysis of the shells (methods run: r²SCAN) used 13 vCPU-minutes.", "Of these, the runs added for the analysis of the Fermi level (methods run: r²SCAN) used 7.7 vCPU-minutes.", "A calculation may also rest on runs that weren't added for it."]}}